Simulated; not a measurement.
{"formula": "V2Fe2Co2GeSi", "space_group": "P-4m2", "property": "orbital make-up of the electronic states", "method": {"name": "r²SCAN, with Löwdin's projections of the states", "program": "our DFT code", "known_error": "In our tests on 61 crystals, our DFT code and VASP agreed within 0.05 eV on a centre and 1 point on a share nine times in ten, but another choice of orbitals often changes a share by 10 to 60% of itself, and typically moves a centre by 0.1 eV, or by 0.3 for an early metal's d and 0.7 for a metal's p."}, "notes": ["Our DFT code projects the states on free atoms' orbitals, made orthogonal by Löwdin's method, and our own script averages over energy, so counts and shares are approximate.", "A shell's centre is the mean energy of the middle 80% of its filled states, over all its element's atoms, and its marks are the means around their 10% and 90% points. Its count includes its share of the bonds, so a formally empty shell has one too.", "Energies are from the Fermi level, and states are counted down to −12 eV, or −17 for V 3d, Ge 4s, Ge 4p and Si 3p. A shell may have gaps between its marks, so its centre is a mean and needn't be a level. Weight in a distant band can pull a mark far out, and the centre too.", "Densities of states are of both spins, and are converged to about 5%, except beside narrow peaks and in dips. Those at the Fermi level are averaged over about 0.1 eV, so beside a steep edge they take in its tail.", "The rest of the states lies in shells that aren't named, such as most elements' outer s, or in no orbital, as between the atoms. Most metals' empty p shells aren't projected on, so their neighbours' counts and shares take in part of that weight.", "The remaining notes are on the crystal's structure and ground state.", "r²SCAN puts the magnetic metals Cr, Fe and Co too low in energy beside many of their compounds, so one that has been made can seem unstable, most of all where that element is among its competing phases.", "r²SCAN can give a metal moments that are too large, or that the real one lacks, and can choose the wrong order."], "values": {"filled_shells": {"V 3d": {"electrons_per_atom": 3.9, "centre_eV": -2.71, "lower_mark_eV": -5.3, "upper_mark_eV": -0.8}, "Fe 3d": {"electrons_per_atom": 7.0, "centre_eV": -2.03, "lower_mark_eV": -4.4, "upper_mark_eV": -0.7}, "Co 3d": {"electrons_per_atom": 7.9, "centre_eV": -2.47, "lower_mark_eV": -4.5, "upper_mark_eV": -0.8}, "Ge 4s": {"electrons_per_atom": 1.4, "centre_eV": -10.47, "lower_mark_eV": -11.6, "upper_mark_eV": -6.6}, "Ge 4p": {"electrons_per_atom": 3.3, "centre_eV": -4.81, "lower_mark_eV": -6.7, "upper_mark_eV": -2.0}, "Si 3p": {"electrons_per_atom": 3.2, "centre_eV": -4.74, "lower_mark_eV": -6.7, "upper_mark_eV": -1.9}}, "states_at_the_fermi_level_per_eV_per_atom": 0.3, "mean_states_per_eV_per_atom_in_ranges_from_the_fermi_level": {"−1.5 to 0 eV": 0.97, "−0.3 to 0 eV": 0.4, "0 to 0.3 eV": 0.24, "0 to 1.5 eV": 0.96}, "shares_at_the_fermi_level_percent": {"V 3d": 46, "Fe 3d": 25, "Co 3d": 18, "Si 3p": 3, "Ge 4p": 3, "the rest": 5}, "states_at_the_fermi_level_per_eV_per_atom_of_its_element": {"V 3d": 0.54, "Fe 3d": 0.3, "Co 3d": 0.21, "Ge 4s": 0.003, "Ge 4p": 0.064, "Si 3p": 0.08}}, "structure": {"cell": {"a": 4.001, "c": 5.678}, "sites": [["V", "1a", 0, 0, 0], ["V", "1c", 0.5, 0.5, 0.5], ["Fe", "2g", 0, 0.5, 0.2547], ["Co", "2g", 0, 0.5, 0.7438], ["Ge", "1b", 0.5, 0.5, 0], ["Si", "1d", 0, 0, 0.5]], "relaxed_in": "r²SCAN", "starting_structure": "a calculated one from the Open Quantum Materials Database"}, "ground_state": {"method": "r²SCAN", "program": "our DFT code", "energy_above_hull_meV_per_atom": 88, "magnetic_order": "ferromagnetic"}, "notes_on_the_results": {"notes": ["Within 1.5 eV of the Fermi level the density of states, per eV and atom and averaged over about 0.1 eV, is highest (2.02) at +1.45 eV. Within 1.5 eV of the Fermi level it is lowest (0.23) at +0.15 eV."]}, "run_times": {"this_property": ["Our DFT code, r²SCAN single point with density of states (8 atoms, 486 k-points, 3,072-point k-mesh for the density of states, spin-polarised): 51 s on 16 vCPUs (AMD EPYC)."]}}